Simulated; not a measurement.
{"formula": "Sr2Pt6BP", "space_group": "R-3m", "property": "plasma frequency and Fermi velocity", "method": {"name": "r²SCAN", "program": "The DFT code and BoltzTraP2 26.3.1", "known_error": "In our tests on 28 metals, its plasma frequencies missed the measured ones by 13% in the median and were mostly too high, most of all in the magnets Fe and FeSn, at 1.7 and 2.6 times the measured."}, "notes": ["BoltzTraP2 interpolated the bands from 1024 irreducible k-points. The sums over the Fermi surface are at 300 K, without spin–orbit coupling. The plasma frequency is Drude's, unscreened. All electrons are taken to have one mean free path λ, which isn't calculated. Correlations that make electrons heavier are left out."], "values": {"plasma_frequency_eV": 3.23, "rms_fermi_velocity_1e5_m_per_s": 4.8, "resistivity_times_mean_free_path_1e-16_ohm_m2": 24.2, "lowest_plasma_frequency_eV": 3.2, "highest_plasma_frequency_eV": 3.24, "resistivity_times_mean_free_path_along_best_axis_1e-16_ohm_m2": 23.9, "resistivity_times_mean_free_path_along_worst_axis_1e-16_ohm_m2": 24.3}, "structure": {"cell": {"a": 5.954, "c": 17.487}, "sites": [["Sr", "6c", 0, 0, 0.2174], ["Pt", "18h", 0.1532, 0.8468, 0.6057], ["B", "3a", 0, 0, 0], ["P", "3b", 0, 0, 0.5]], "relaxed_in": "r²SCAN", "starting_structure": "a calculated one from the Alexandria database"}, "ground_state": {"method": "r²SCAN", "program": "dft", "energy_above_hull_meV_per_atom": 59, "magnetic_order": "none"}, "notes_on_the_results": {"notes": ["The plasma frequency is 3.24 eV in the ab plane and 3.20 along c, with a root mean square of 3.23. On their own k-mesh, these sums have 0.31 states per eV and atom at the Fermi level.", "The resistivity times λ is 24.3 × 10⁻¹⁶ Ω m² in the ab plane and 23.9 along c, with a harmonic mean of 24.2."]}, "run_times": {"this_property": ["r²SCAN single point with band energies (10 atoms, 320 k-points, bands at 55 k-points): 22 s on 4 vCPUs (AMD EPYC).", "r²SCAN single point with band energies, 6 runs (10 atoms, 320 k-points): from 15 s (bands at 146 k-points) to 25 s (bands at 1,024 k-points) on 16 vCPUs (AMD EPYC), summing to 2.0 min.", "BoltzTraP2, band interpolation and Boltzmann transport, 4 runs (10 atoms): from 4 s (4 bands, 55 irreducible k-points) to 12 s (5 bands, 1,024 irreducible k-points) on 4 vCPUs (AMD EPYC), summing to 28 s.", "Together these used 35 vCPU-minutes."]}}